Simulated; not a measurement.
{"formula": "Ni5Cu2Zn4", "space_group": "P-1", "property": "Bader charges", "method": {"name": "r²SCAN, with Bader's analysis of the density", "program": "our DFT code", "known_error": "In our tests on over 100 crystals, our DFT code's and VASP's mean charges of an element differed by 0.01 e in the median, and by about 0.3 e at most, in perchlorates, where our DFT code's match a calculation with all the electrons."}, "notes": ["Sites are numbered by element in the order of the structure's list, and are given only where an element's atoms differ by 0.05 e or more.", "A Bader charge is not an oxidation state: in a salt it's usually smaller, and in an alloy it also counts how the atoms share the space.", "Our own script averages the atoms' charges, and gives any maximum of the density on a bond between two like atoms of a non-metal or metalloid to those atoms.", "Electrons between the atoms, as in an electride, count as an atom's unless the density has a maximum there."], "caution": "The crystal's structure or ground state is in some doubt; see the notes after the results.", "values": {"mean_charges_e": {"Ni": -0.17, "Cu": -0.04, "Zn": 0.23}, "charges_of_unlike_sites_e": {"Ni1": -0.13, "Ni2": -0.14, "Ni3": -0.22}, "mean_basin_volumes_Å3": {"Ni": 11.7, "Cu": 11.3, "Zn": 11.3}}, "structure": {"cell": {"a": 4.353, "b": 4.403, "c": 6.735, "alpha": 89.91, "beta": 84.3, "gamma": 80.02}, "sites": [["Ni", "1a", 0, 0, 0], ["Ni", "2i", 0.2672, 0.4514, 0.9102], ["Ni", "2i", 0.3528, 0.2707, 0.545], ["Cu", "2i", 0.4587, 0.0887, 0.1773], ["Zn", "2i", 0.1067, 0.8107, 0.6408], ["Zn", "2i", 0.1963, 0.6334, 0.2642]], "relaxed_in": "r²SCAN", "starting_structure": "a calculated one from the Alexandria database"}, "ground_state": {"method": "r²SCAN", "program": "our DFT code", "energy_above_hull_meV_per_atom": 76, "magnetic_order": "antiferromagnetic", "kind_of_order_is_decided_in_this_method": false}, "notes_on_the_results": {"notes": ["The remaining notes are on the crystal's structure and ground state.", "The magnetic order is undecided, since the lowest states are too close to rank with confidence. Only some starts reach its moments, and DFT often gives such a metal moments that the real one lacks, so this one's may not be real."]}, "run_times": {"this_property": ["Our DFT code, r²SCAN single point with Bader charges (22 atoms, 360 k-points, spin-polarised): 3.2 min on 16 vCPUs (AMD EPYC)."]}}